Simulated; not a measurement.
{"formula": "Co2NiInN", "space_group": "P4/mmm", "property": "Bader charges", "method": {"name": "r²SCAN, with Bader's analysis of the density", "program": "our DFT code", "known_error": "In our tests on over 100 crystals, our DFT code's and VASP's mean charges of an element differed by 0.01 e in the median, and by about 0.3 e at most, in perchlorates, where our DFT code's match a calculation with all the electrons."}, "notes": ["A Bader charge is not an oxidation state: in a salt it's usually smaller, and in an alloy it also counts how the atoms share the space.", "Our own script averages the atoms' charges, and gives any maximum of the density on a bond between two like atoms of a non-metal or metalloid to those atoms.", "Electrons between the atoms, as in an electride, count as an atom's unless the density has a maximum there.", "The remaining notes are on the crystal's structure and ground state.", "r²SCAN can give a metal moments that are too large, or that the real one lacks, and can choose the wrong order.", "r²SCAN puts the magnetic metals Cr, Fe and Co too low in energy beside many of their compounds, so this crystal's energy above the hull may be too high."], "values": {"mean_charges_e": {"Co": 0.34, "Ni": 0.2, "In": 0.43, "N": -1.31}, "mean_basin_volumes_Å3": {"Co": 10.8, "Ni": 10.8, "In": 15.7, "N": 8.1}}, "structure": {"cell": {"a": 3.795, "c": 3.9}, "sites": [["Co", "2e", 0, 0.5, 0.5], ["Ni", "1a", 0, 0, 0], ["In", "1c", 0.5, 0.5, 0], ["N", "1b", 0, 0, 0.5]], "relaxed_in": "r²SCAN", "starting_structure": "a calculated one from the Alexandria database"}, "ground_state": {"method": "r²SCAN", "program": "our DFT code", "energy_above_hull_meV_per_atom": 71, "magnetic_order": "ferromagnetic"}, "run_times": {"this_property": ["Our DFT code, r²SCAN single point with Bader charges (5 atoms, 1,568 k-points, spin-polarised): 46 s on 4 vCPUs (AMD EPYC)."]}}